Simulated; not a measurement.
{"step": "chain-C6* → 2 CCC*", "abbreviations": {"chain-C6": "a chain of bare carbon atoms, C6"}, "face": "MnP-type RhSi(011)", "about": "Part of a survey of atoms and small clusters of C, B, Si and P, some with N or O, which a precursor or co-reactant might leave in the thermal atomic layer deposition of RhSi on itself. The slab was cut from the crystal at rev-vdW-DF2's lattice (a = 5.570, b = 3.107, c = 6.393 Å), and is 7.0 Å thick, with its lowest 50% of atoms held and Si outermost. In rev-vdW-DF2 it had the lowest surface energy of 38 endings of 9 low-index faces that aren't polar, each in its smallest cell, at chemical potentials midway between those of the film's equilibria with its two neighbouring solids. In rev-vdW-DF2's tests of this slab with Cl, CO and an adatom, a finer k-mesh than the energies' moved an energy of adsorption by up to 0.02 eV (1.2%), and more held layers by 0.05 eV (3.8%), where the percentages are of those energies' mean size. The film is taken to be this form of the crystal, though it may grow in another, or be amorphous.", "method": "Plane-wave PAW DFT in our DFT code. rev-vdW-DF2 made the structures and vibrations, from starts that learned potentials proposed, and r²SCAN+rVV10, optB88-vdW and RPBE are single points on those structures. optB88-vdW is close kin to rev-vdW-DF2, so their agreement shows little, and RPBE has no dispersion, so it binds large fragments too weakly. A star marks what is adsorbed. Each fragment is alone in its cell on a clean face, where a film that grows is crowded and rough. Energies are electronic, with no zero-point energy unless they say so. The slab is Rh48Si48, with its lowest 48 atoms held, in a cell of 1.58 nm² by 22.5 Å, with a dipole correction. Its k-mesh is 2×2 shifted for structures and 2×2 shifted for energies, which are extrapolated from a Gaussian smearing of 0.2 eV. Each energy had a search for lower electronic states. rev-vdW-DF2's also tested for a magnet, and the other methods have spin only where it found one. Wavenumbers are with the slab held still, so by the reduced mass the stretch of a bond to one of its atoms is too low, by up to about half where that atom is much the lighter. Reactants and products are each at their lowest found, and apart, from runs that aren't among those timed here. Atoms count as bonded within 1.22 times the sum of their covalent radii plus 0.1 Å, and hollows of different stacking aren't told apart.", "search": "The learned potential PET-MAD began 18 scans and 40 guesses with the bonds half made, and refined the lowest, which it also tried at 24 other places. Another learned potential climbed from 32 copies of the lowest tops. DFT tried 3 of the lowest paths, and a lower one may exist. Moves between sites and conformers are taken to be faster than the step. One calculator jumped between all these structures, which is the likely cause of any warning on its trajectory's energy.", "known_errors": ["Against 15 barriers of small molecules on Ru, Rh, Ir and NiAl, derived from measurements (three are those of functionals that match molecular beams, one of them RPBE), the mean absolute error was 0.41 eV (46% of the mean size) in rev-vdW-DF2, 0.50 (55%) in r²SCAN+rVV10, 0.35 (39%) in optB88-vdW and 0.16 (18%) in RPBE. On average rev-vdW-DF2 put the 7 from the gas 0.56 eV (77%) too low, the 5 splittings on the surface 0.29 eV (31%) too low and the 3 recombinations 0.28 eV (22%) too high. In rev-vdW-DF2, 29 differences between them of over 0.2 eV (0.87 on average) were 58% off, and 86% had the right sign. So rev-vdW-DF2 missed our pass mark (0.2 eV and 25%, with differences under 50% off and 85% right in sign). RPBE met it. Trends between faces are barely tested. No measured case had a halogen, a precursor or a large ligand, or was on Mo or a silicide.", "No measured case had B, Si, P, a bare cluster or a C–C scission, and the error in an energy of formation grows with each atom.", "A random 162 steps were searched again on PET-MAD alone, about three times as hard and from another seed. In rev-vdW-DF2 its top was over 0.1 eV lower (about 14% of a typical barrier) in 24, and that much higher in 11. Only 10 of the lower ones were converged saddles that lead to the products, and those were at most 0.5 eV lower.", "As a test of the program alone, VASP made r²SCAN+rVV10 single points on the same structures for 1099 steps of smaller fragments without spin. Its barriers differed from our DFT code's by a mean 0.004 eV (0.6% of their mean size), and by at most 0.03."], "outcome": "The top is a saddle that was converged on DFT's forces, with a negative curvature along its mode. DFT relaxations from its two sides gave the structures before and after it. Those could stop at 0.05 eV/Å, so either may be a shelf and no true minimum.", "top_above_the_reactants_eV": {"rev-vdW-DF2": 1.25, "r²SCAN+rVV10": 1.5, "optB88-vdW": 1.37, "RPBE": 1.73, "range": "0.48 eV, 33% of their mean size (0.25 eV without RPBE)"}, "reaction_energy_eV": {"rev-vdW-DF2": 0.87, "r²SCAN+rVV10": 1.02, "optB88-vdW": 0.98, "RPBE": 1.29, "range": "0.42 eV, 40% of their mean size (0.15 eV without RPBE)", "signs": "agree"}, "rates": {"about": "By transition-state theory, at kT/h over the highest in free energy of the top and the two sides, with no tunnelling, diffusion or count of equivalent paths. Where two fragments meet, a constant is per site, and is to be multiplied by both coverages. The adsorbate's atoms vibrate harmonically on a rigid slab, with imaginary modes and those under 50 cm⁻¹ raised to that, which understates the entropy of what is loosely bound.", "°C": [200, 300, 400], "forward": {"rev-vdW-DF2_zero_point_change_to_the_top_eV": -0.1, "rev-vdW-DF2_prefactor_over_the_top_at_300_°C_per_s": "2.1e+12", "log10_rate_constant_per_s": {"rev-vdW-DF2": [0.0, 2.2, 3.8], "r²SCAN+rVV10": [-2.7, 0.0, 1.9], "optB88-vdW": [-1.2, 1.2, 2.9], "RPBE": [-5.1, -2.0, 0.1], "range": [5.1, 4.2, 3.7], "range_without_RPBE": [2.7, 2.2, 1.9]}}, "backward": {"rev-vdW-DF2_zero_point_change_to_the_top_eV": -0.04, "rev-vdW-DF2_prefactor_over_the_top_at_300_°C_per_s": "6.9e+12", "log10_rate_constant_per_s": {"rev-vdW-DF2": [9.1, 9.8, 10.3], "r²SCAN+rVV10": [8.0, 8.9, 9.5], "optB88-vdW": [9.0, 9.7, 10.2], "RPBE": [8.5, 9.3, 9.8], "range": [1.1, 0.9, 0.8], "range_without_RPBE": [1.1, 0.9, 0.8]}}}, "in_rev-vdW-DF2": {"apart": {"chain-C6*": "C to 2 Rh and 1 Si; C to 1 Rh and 1 Si; C to 1 Si", "CCC*": "C to 2 Rh and 1 Si; C to 1 Rh; C to 1 Rh and 1 Si"}, "along_the_path": {"before": {"eV_against_the_top_on_the_structures_mesh": -0.79, "parting_C3–C4_Å": 1.47, "bonded": "C to 1 Si; C to 1 Rh (×2); C to 1 Rh and 1 Si (×3)"}, "top": {"eV_against_the_top_on_the_structures_mesh": 0.0, "parting_C3–C4_Å": 2.1, "bonded": "C to 1 Rh and 1 Si (×2); C to 1 Rh (×2); C to 2 Rh and 1 Si (×2)"}, "after": {"eV_against_the_top_on_the_structures_mesh": -0.37, "parting_C3–C4_Å": 2.91, "bonded": "C to 1 Rh and 1 Si (×2); C to 1 Rh (×2); C to 2 Rh and 1 Si (×2)"}}, "at_the_top": {"bonds_to_the_slab_Å": {"C1–Si(s)": [1.83], "C1–Rh(s)": [2.33], "C2–Rh(s)": [2.27], "C3–Si(s)": [1.9], "C3–Rh(s)": [2.23, 2.48], "C4–Si(s)": [1.89], "C4–Rh(s)": [2.26], "C5–Rh(s)": [2.29], "C6–Si(s)": [1.88], "C6–Rh(s)": [2.24, 2.25]}, "own_bonds_Å": {"C1–C2": 1.31, "C2–C3": 1.37, "C4–C5": 1.35, "C5–C6": 1.33}, "bader_charge_e": -3.35, "bader_charges_e": {"C1": -0.76, "C2": -0.26, "C3": -0.67, "C4": -0.64, "C5": -0.27, "C6": -0.76}, "work_function_eV": {"clean": 4.84, "with_it": 5.09}, "d_band_centre_of_the_bonded_atoms_when_clean_eV": -2.06, "largest_move_of_a_slab_atom_Å": 0.38, "wavenumbers_cm-1": "377i 216 245 277 320 331 351 390 412 448 469 490 517 591 1115 1145 1578 1663", "structure_Å": "C1 0.00 0.00 1.10; C2 0.93 -0.92 1.16; C3 1.46 -2.18 1.06; C4 -0.01 -3.68 1.13; C5 -1.32 -3.35 1.15; C6 -2.64 -3.29 1.00; Rh(s) 0.38 1.40 -0.72; Si(s) -1.61 0.24 0.25; Rh(s) 2.41 -0.53 -0.51; Rh(s) 0.82 -3.06 -0.88; Si(s) 3.10 -2.79 0.34; Si(s) 0.62 -5.27 0.32; Rh(s) -1.81 -2.09 -0.70; Rh(s) -3.44 -4.53 -0.71; Si(s) -4.10 -2.30 0.35"}}, "run_times": ["a search for a fragment's poses with the learned potential PET-MAD (102 atoms): 530 s on 16 vCPUs (AMD EPYC).", "a search for a step's saddles with the learned potential PET-MAD (102 atoms): 1,360 s on 16 vCPUs (Intel Xeon).", "rev-vdW-DF2 search for a saddle and its ends in our DFT code, with the learned potential PET-MAD choosing the steps, 2 runs (102 atoms): 514 to 718 s each on 16 vCPUs (AMD EPYC).", "rev-vdW-DF2 relaxation of a slab in our DFT code (96 atoms): 34 s on 16 vCPUs (AMD EPYC).", "rev-vdW-DF2 single point on a slab in our DFT code, with a search for lower electronic states, 3 runs (96 to 102 atoms): 20 to 264 s each on 16 vCPUs (AMD EPYC).", "r²SCAN+rVV10 single point on a slab in our DFT code, with a search for lower electronic states, 2 runs (96 to 102 atoms): 98 to 185 s each on 16 vCPUs (AMD EPYC).", "optB88-vdW single point on a slab in our DFT code, with a search for lower electronic states, 2 runs (96 to 102 atoms): 32 to 34 s each on 16 vCPUs (AMD EPYC).", "RPBE single point on a slab in our DFT code, with a search for lower electronic states, 2 runs (96 to 102 atoms): 19 to 51 s each on 16 vCPUs (AMD EPYC, Intel Xeon).", "searches for saddles and their ends with a learned potential, and not DFT (102 atoms): 8 s on one shared H100.", "rev-vdW-DF2 force constants of an adsorbate by finite differences in our DFT code (102 atoms): 751 s on 16 vCPUs (AMD EPYC)."]}